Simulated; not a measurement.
{"formula": "Sr3HfRuO7", "space_group": "I4mm", "property": "magnetocrystalline anisotropy and orbital moments", "method": {"name": "r²SCAN with spin–orbit coupling, by second variation with a local stand-in for r²SCAN's exchange–correlation kernel in the spins' response", "program": "dft", "known_error": "On 20 ferromagnetic metals in our tests, given their measured structures and orders, it had the measured easy direction for 15 and the anisotropy constant within a factor of two for 10, but another order can reverse its sign."}, "notes": ["These values belong to the calculated collinear order, which may well not be the real one, and another order would have others.", "The finest k-mesh has 1,944 points, with 100 empty bands and a smearing of 0.1 eV.", "An element's sites are numbered as they come in the structure.", "The remaining notes are on the crystal's structure and ground state.", "Without a U, r²SCAN can turn an insulating oxide or halide with moments into a metal.", "The magnetic orders were compared without spin–orbit coupling, which is strong on Ru, and can change which is lowest.", "r²SCAN can give a metal moments that are too large, or that the real one lacks, and can choose the wrong order."], "caution": "The crystal's structure or ground state is in some doubt; see the notes after the results.", "structure": {"cell": {"a": 4.024, "c": 20.653}, "sites": [["Sr", "2a", 0, 0, 0], ["Sr", "2a", 0, 0, 0.1782], ["Sr", "2a", 0, 0, 0.3708], ["Hf", "2a", 0, 0, 0.7814], ["Ru", "2a", 0, 0, 0.5836], ["O", "2a", 0, 0, 0.4873], ["O", "2a", 0, 0, 0.6801], ["O", "2a", 0, 0, 0.8821], ["O", "4b", 0, 0.5, 0.0855], ["O", "4b", 0, 0.5, 0.28]], "relaxed_in": "r²SCAN", "starting_structure": "a calculated one, made by putting other elements into a structure from the Materials Project or the Crystallography Open Database and relaxing it with the learned potential PET-OMat"}, "values": {"anisotropy_constant_MJ_per_m3": null}, "ground_state": {"method": "r²SCAN", "program": "dft", "energy_above_hull_meV_per_atom": 44, "magnetic_order": "ferromagnetic", "kind_of_order_is_decided_in_this_method": false}, "notes_on_the_results": {"notes": ["None of the figures below is given as a value, since it is an oxide or a halide that comes out as a metal, which is often false and then spoils the anisotropy.", "Spin–orbit coupling is added to the collinear state by second variation. In r²SCAN the spin moments within atomic spheres are Ru 1.20, O1 0.08, O2 0.06, O4 0.16 μB. The net spin moment gives μ₀M = 0.15 T.", "The easiest direction comes out as c. Spins along a cost 1.94 meV per magnetic atom more, and along b, the hardest, 1.94. The barrier between the first two is K = 1.86 MJ/m³, to within about 0.20 from the k-points and their smearing. The order has less symmetry than the crystal, and these directions are for one of its domains.", "Orbital moments within atomic spheres, in second variation, with the spins along c and then along a, and positive where parallel to the atom's spin: Ru 0.074 and 0.043; O1 0.011 and 0.004; O2 0.008 and 0.003; O4 0.006 and 0.005 μB.", "The remaining notes are on the crystal's structure and ground state.", "The magnetic order is undecided, since the lowest states are too close to rank with confidence."]}, "run_times": {"this_property": ["r²SCAN single point with force-theorem magnetic anisotropy, 2 runs (12 atoms, 243 k-points, spin-polarised): 57 s and 3.6 min (1,944-point k-mesh for the non-self-consistent bands) on 16 vCPUs (AMD EPYC).", "pymatgen, Ewald sums of magnetic dipoles: 1 s on 4 vCPUs (AMD EPYC).", "Together these used 73 vCPU-minutes."]}}